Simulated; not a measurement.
{"formula": "Cu2HgSnS4", "space_group": "Pmn2_1", "property": "Seebeck coefficient against doping and temperature", "of": {"carriers": "holes"}, "method": {"name": "Boltzmann equation at a constant relaxation time, on HSE06's bands with spin–orbit coupling, as our own script fitted them to its levels and r²SCAN's", "program": "The DFT code and BoltzTraP2 26.3.1", "known_error": "In our tests on five undoped semimetals at 300 K, it had the wrong sign in two, and missed the measured coefficients by 8 to 79 μV/K, while it gave another, Fe₂VAl, a false gap of about 1 eV. In later tests with the DFT code on ScAs and WSi₂, whose bands overlap by over 1 eV, it had the right signs, and missed their small coefficients by up to 7 μV/K. In our tests on 16 doped crystals with gaps under 1 eV in r²SCAN, it missed 66 measured coefficients by 20 μV/K in the median, and nine in ten by under 70."}, "notes": ["BoltzTraP2 interpolated the bands from 121 k-points that symmetry leaves distinct, and misses further points near the edges by about 2 meV.", "Each mass is that of one parabolic band with as many holes and the same conductivity or Seebeck coefficient. Those are of the holes alone, and count the undoped crystal's own among them.", "The values without an axis are for grains of all orientations side by side.", "While one sign of carrier conducts, the coefficient depends on how the relaxation time changes with energy, and not on its length. The second set of values has scattering in proportion to the density of states, which in doped crystals missed measurements by more, nearly always falling short, and sometimes had the wrong sign.", "Doping only moves the Fermi level in the static crystal's bands, which is crude at 10²¹ per cm³. Phonon drag and polarons are left out, and whether the crystal can be so doped or so heated isn't calculated.", "The remaining notes are on the crystal's structure and ground state.", "r²SCAN puts Cu's and Ag's filled d levels too high, so such a compound's gap is typically 0.6 to 1.1 eV too narrow, and can close."], "caution": "Some of these results are doubtful; see the notes after them.", "structure": {"cell": {"a": 7.854, "b": 6.737, "c": 6.45}, "sites": [["Cu", "4b", 0.2501, 0.1647, 0], ["Hg", "2a", 0, 0.3379, 0.5069], ["Sn", "2a", 0, 0.6733, 1.0004], ["S", "2a", 0, 0.3216, 0.904], ["S", "2a", 0, 0.701, 0.3787], ["S", "4b", 0.2576, 0.1479, 0.3563]], "relaxed_in": "r²SCAN", "starting_structure": "a guess, made by putting other elements into a known structure and scaling its cell"}, "values": {"net_doping_per_cm3": [1e+18, 1e+19, 1e+20, 1e+21], "seebeck_coefficient_microvolt_per_K": {"300 K": [494, 304, 158, 62], "600 K": [638, 444, 260, 110], "900 K": [188, 502, 319, 145]}, "seebeck_coefficient_with_scattering_by_density_of_states_microvolt_per_K": {"300 K": [392, 202, 72, 29], "600 K": [456, 333, 161, 60], "900 K": [-460, 144, 223, 87]}, "seebeck_coefficient_by_axis_microvolt_per_K": {"a": {"300 K": [543, 350, 184, 65], "600 K": [664, 469, 277, 112], "900 K": [238, 515, 328, 146]}, "b": {"300 K": [461, 271, 130, 49], "600 K": [602, 408, 228, 92], "900 K": [189, 471, 289, 125]}, "c": {"300 K": [531, 338, 180, 70], "600 K": [667, 474, 285, 125], "900 K": [139, 525, 342, 161]}}, "conductivity_over_relaxation_time_1e18_per_ohm_m_s": {"300 K": [0.033, 0.31, 2.6, 24], "600 K": [0.026, 0.26, 2.5, 23], "900 K": [0.044, 0.24, 2.3, 21]}, "conductivity_over_relaxation_time_by_axis_1e18_per_ohm_m_s": {"a": {"300 K": [0.022, 0.22, 2.3, 25], "600 K": [0.024, 0.24, 2.4, 25], "900 K": [0.042, 0.24, 2.4, 23]}, "b": {"300 K": [0.056, 0.52, 3.6, 22], "600 K": [0.033, 0.33, 2.9, 21], "900 K": [0.046, 0.26, 2.4, 19]}, "c": {"300 K": [0.02, 0.2, 2.0, 23], "600 K": [0.021, 0.21, 2.1, 23], "900 K": [0.044, 0.22, 2.2, 22]}}, "undoped_seebeck_coefficient_microvolt_per_K": {"600 K": -480, "900 K": -316}, "undoped_seebeck_coefficient_with_scattering_by_density_of_states_microvolt_per_K": {"600 K": -607, "900 K": -395}, "undoped_seebeck_coefficient_by_axis_microvolt_per_K": {"a": {"600 K": -467, "900 K": -295}, "b": {"600 K": -441, "900 K": -308}, "c": {"600 K": -529, "900 K": -339}}, "undoped_conductivity_over_relaxation_time_1e18_per_ohm_m_s": {"600 K": 0.0032, "900 K": 0.065}, "undoped_conductivity_over_relaxation_time_by_axis_1e18_per_ohm_m_s": {"a": {"600 K": 0.0028, "900 K": 0.058}, "b": {"600 K": 0.0033, "900 K": 0.067}, "c": {"600 K": 0.0034, "900 K": 0.071}}, "undoped_carriers_of_each_sign_per_cm3": {"600 K": 1.4e+16, "900 K": 3.3e+17}, "fermi_level_below_the_valence_band_top_eV": {"300 K": [-0.08, -0.02, 0.06, 0.22], "600 K": [-0.24, -0.12, 0.01, 0.21], "900 K": [-0.41, -0.24, -0.06, 0.18]}, "conductivity_mass_in_electron_masses": {"300 K": [0.87, 0.9, 1.1, 1.2], "600 K": [1.1, 1.1, 1.1, 1.2], "900 K": [1.2, 1.2, 1.2, 1.3]}, "seebeck_mass_in_electron_masses": {"300 K": [1.0, 1.1, 1.4, 2.1], "600 K": [1.6, 1.6, 1.7, 2.0], "900 K": [1.8, 1.8, 1.8, 1.9]}, "highest_power_factor_over_relaxation_time_1e10_W_per_m_K2_s": {"300 K": 9.1, "600 K": 28, "900 K": 45}, "doping_at_that_power_factor_per_cm3": {"300 K": 6e+20, "600 K": 8e+20, "900 K": 9e+20}, "seebeck_coefficient_at_that_power_factor_microvolt_per_K": {"300 K": 81, "600 K": 121, "900 K": 150}, "with_a_coefficient_of_at_least_100_microvolt_per_K": {"highest_power_factor_over_relaxation_time_1e10_W_per_m_K2_s": {"300 K": 8.8}, "doping_at_that_power_factor_per_cm3": {"300 K": 4e+20}, "seebeck_coefficient_at_that_power_factor_microvolt_per_K": {"300 K": 101}}, "gap_of_these_bands_eV": 0.74}, "ground_state": {"method": "r²SCAN", "program": "dft", "energy_above_hull_meV_per_atom": 10, "magnetic_order": "none"}, "notes_on_the_results": {"notes": ["The bands are r²SCAN's, corrected by a fit to HSE06's own levels at 50 k-points. Near the edges the fit misses a point that is left out of it by about 16 meV, on average.", "The bands have a gap of 0.74 eV, against next to no gap or overlap in r²SCAN with spin–orbit coupling.", "Within 0.3 eV of their top, the valence bands have maxima at Γ (one valley) and at Γ (one valley, 0.05 eV lower).", "If the real crystal has a gap, even HSE06 may leave it too narrow or closed, since the structure was relaxed without one, which can move the bonds that set it.", "The undoped crystal's own electrons and holes change the coefficient by 10 μV/K or more up to 10¹⁹ per cm³ at 900 K, and the second set's often at heavier doping and lower temperature too. Those values hang on the gap, and on giving electrons and holes the same relaxation time.", "The undoped values hang on the gap, and the coefficient above all on the assumption that electrons and holes have the same relaxation time. At 600 K they hold only for a perfect crystal, since a real one's defects can outnumber so few carriers. At 300 K the gap is too wide for the sums to give them.", "The highest power factor is sought among the dopings of 10¹⁷ to 10²¹ per cm³ that give the coefficient the carriers' own sign, and leave the Fermi level within 0.5 eV of the gap. At 300 K its coefficient is under 100 μV/K in size, so the carriers' own conduction of heat would leave a poor thermoelectric."]}, "run_times": {"this_property": ["r²SCAN+SOC single point with band energies, 7 runs (16 atoms, 160 k-points): from 45 s (bands at 8 k-points) to 1.7 min (bands at 73 k-points) on 16 vCPUs (AMD EPYC), summing to 6.9 min.", "Gaussian-process model of a hybrid's correction to the bands, 4 runs: 1 to 2 s each on 4 vCPUs (Intel Xeon), summing to 6 s.", "HSE06+SOC single point with band energies, 7 runs (16 atoms, 3×3×3 k-mesh, bands at 6 k-points, light settings): 2.1 to 2.6 min each on 32 vCPUs (AMD EPYC), summing to 16 min.", "BoltzTraP2, band interpolation and Boltzmann transport (16 atoms, 18 bands, 121 irreducible k-points): 9 s on 4 vCPUs (Intel Xeon).", "BoltzTraP2, band interpolation and search for valleys (16 atoms, 18 bands, 121 irreducible k-points): 6 s on 4 vCPUs (Intel Xeon).", "Together these used 11 vCPU-hours."]}}